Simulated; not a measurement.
{"formula": "Ba5PdAu2O", "space_group": "Cmc2_1", "property": "Mössbauer parameters", "of": {"nucleus": "197Au"}, "method": {"name": "r²SCAN", "program": "dft", "known_error": "Those of linear gold(I) were 11 to 38% too small, and those of square-planar gold(III) up to 1.9 mm/s off, most of all where the measured one is near zero."}, "notes": ["Spin–orbit coupling is left out, which can move the gradients at and beside Au. In our tests it moved some heavy elements' by next to nothing, and Bi's in Bi₂Se₃ by over half.", "The line was fitted to shifts from −1.47 to +2.45 mm/s, so one outside that range may be further off."], "caution": "Some of these results are doubtful; see the notes after them.", "structure": {"cell": {"a": 4.562, "b": 19.781, "c": 13.884}, "sites": [["Ba", "4a", 0, 0.0088, 0], ["Ba", "4a", 0, 0.1577, 0.2585], ["Ba", "4a", 0, 0.1698, 0.6227], ["Ba", "4a", 0, 0.2085, 0.933], ["Ba", "4a", 0, 0.4749, 0.2339], ["Pd", "4a", 0, 0.3144, 0.2841], ["Au", "4a", 0, 0.3697, 0.5795], ["Au", "4a", 0, 0.3862, 0.9258], ["O", "4a", 0, 0.0436, 0.6559]], "relaxed_in": "r²SCAN", "starting_structure": "a calculated one from the Alexandria database"}, "values": {"sites": {"Au1": {"isomer_shift_mm_per_s": null, "quadrupole_splitting_mm_per_s": -0.8, "Vzz_1e21_V_per_m2": -7.32, "asymmetry": 0.47, "Vzz_axis": "at 64° to its shortest bond (to Ba)"}, "Au2": {"isomer_shift_mm_per_s": null, "quadrupole_splitting_mm_per_s": -1.74, "Vzz_1e21_V_per_m2": -15.8, "asymmetry": 0.51, "Vzz_axis": "at 83° to its shortest bond (to Ba)"}}}, "ground_state": {"method": "r²SCAN", "program": "dft", "energy_above_hull_meV_per_atom": 36, "magnetic_order": "none"}, "notes_on_the_results": {"notes": ["The parameters are for atoms at rest. Velocities are for the γ ray of 77.3 keV. The splitting has the sign of eQVzz, for the ground level's tabulated quadrupole moment Q of +547 mb (Stone, IAEA, INDC(NDS)-0833, 2021). A site's number counts its element's sites in the structure's order.", "At Au1 the isomer shift comes out as +7.49 mm/s.", "At Au1, a coarser mesh of k-points changes the quadrupole splitting by 0.05 mm/s.", "At Au2 the isomer shift comes out as +7.13 mm/s.", "By Löwdin's projections in the DFT code, Au1's d orbitals hold 9.74 electrons, and dxy + dx²−y² − (dxz + dyz)/2 − dz² is −0.01, with z along the axis of Vzz; Au2's d orbitals hold 9.74 electrons, and dxy + dx²−y² − (dxz + dyz)/2 − dz² is 0.00, with z along the axis of Vzz. These counts move charge from anions to cations, so they compare only between sites with like neighbours, and to about 0.03 electron. A positive imbalance makes Vzz more positive, but uneven p orbitals, which aren't counted, often outweigh it.", "The isomer shift is against a source in Pt, from the density at the nucleus by a straight line that is fitted to the measured shifts of 12 sites. It misses those by nearly a fifth of their range, so the shift isn't given as a value."]}, "run_times": {"this_property": ["r²SCAN single point with electric field gradients (18 atoms, 432 k-points): 93 s on 16 vCPUs (Intel Xeon).", "r²SCAN single point with electric field gradients on a coarser k-mesh as a check (18 atoms, 144 k-points): 3.3 min on 4 vCPUs (Intel Xeon).", "r²SCAN single point (18 atoms, 144 k-points): 35 s on 16 vCPUs (AMD EPYC).", "Together these used 47 vCPU-minutes."]}}